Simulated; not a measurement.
{"formula": "C2H7FeO8P", "space_group": "P2_1/c", "property": "Bader charges", "method": {"name": "r²SCAN+U+rVV10 (U = 2.5 eV on Fe), with Bader's analysis of the density", "program": "our DFT code", "known_error": "In our tests on over 100 crystals, our DFT code's and VASP's mean charges of an element differed by 0.01 e in the median, and by about 0.3 e at most, in perchlorates, where our DFT code's match a calculation with all the electrons."}, "notes": ["Sites are numbered by element in the order of the structure's list, and are given only where an element's atoms differ by 0.05 e or more.", "A Bader charge is not an oxidation state: in a salt it's usually smaller, and in an alloy it also counts how the atoms share the space.", "Our own script averages the atoms' charges, and gives any maximum of the density on a bond between two like atoms of a non-metal or metalloid to those atoms.", "The remaining notes are on the crystal's structure and ground state.", "In our tests on oxides, the gap in r²SCAN with a U missed measured ones by 0.5 eV on average, and was about as often too wide as too narrow.", "r²SCAN+U+rVV10 can choose the wrong magnetic order, or give one to a crystal that really has none."], "caution": "The crystal's structure or ground state is in some doubt; see the notes after the results.", "structure": {"cell": {"a": 5.64, "b": 15.359, "c": 7.762, "beta": 108.23}, "sites": [["Fe", "4e", 0.2344, 0.1335, 0.4798], ["H", "4e", 0.0126, 0.7253, 0.7552], ["H", "4e", 0.0389, 0.5693, 0.8283], ["H", "4e", 0.2165, 0.6304, 0.9756], ["H", "4e", 0.2113, 0.6951, 0.497], ["H", "4e", 0.273, 0.072, 0.9967], ["H", "4e", 0.4605, 0.5191, 0.1496], ["H", "4e", 0.4458, 0.5569, 0.714], ["C", "4e", 0.1381, 0.5726, 0.3588], ["C", "4e", 0.2044, 0.6685, 0.3647], ["P", "4e", 0.4856, 0.1818, 0.1658], ["O", "4e", 0.0207, 0.0427, 0.2819], ["O", "4e", 0.028, 0.7138, 0.2195], ["O", "4e", 0.0482, 0.6271, 0.8865], ["O", "4e", 0.2577, 0.5284, 0.4934], ["O", "4e", 0.2837, 0.1383, 0.0027], ["O", "4e", 0.437, 0.2227, 0.6692], ["O", "4e", 0.4556, 0.0441, 0.6605], ["O", "4e", 0.4948, 0.6342, 0.1563]], "relaxed_in": "r²SCAN+U+rVV10 (U = 2.5 eV on Fe)", "starting_structure": "a measured one from the Crystallography Open Database"}, "values": {"mean_charges_e": {"Fe": 1.56, "H": 0.57, "C": 0.82, "P": 3.64, "O": -1.36}, "charges_of_unlike_sites_e": {"H1": 0.66, "H2": 0.65, "H3": 0.64, "H4": 0.11, "H5": 0.67, "H6": 0.63, "H7": 0.65, "C1": 1.75, "C2": -0.1, "O1": -1.28, "O2": -1.2, "O3": -1.27, "O4": -1.27, "O5": -1.47, "O6": -1.53, "O7": -1.27, "O8": -1.54}, "mean_basin_volumes_Å3": {"Fe": 9.7, "H": 2.1, "C": 6.2, "P": 3.5, "O": 14.9}}, "ground_state": {"method": "r²SCAN+U+rVV10", "program": "our DFT code", "energy_above_hull_meV_per_atom": 92, "magnetic_order": "antiferromagnetic", "kind_of_order_is_decided_in_this_method": false}, "notes_on_the_results": {"notes": ["The remaining notes are on the crystal's structure and ground state.", "The magnetic order is undecided, since the lowest states are too close to rank with confidence."]}, "run_times": {"this_property": ["Our DFT code, r²SCAN+U+rVV10 single point with Bader charges (76 atoms, 60 k-points, spin-polarised): 3.1 min on 16 vCPUs (AMD EPYC)."]}}